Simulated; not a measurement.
{"material": "amorphous In₆₇Sn₁₈Zn₉Al₆ oxide", "nominal_atomic_percent": {"Al": 2.36, "In": 26.33, "O": 60.71, "Sn": 7.07, "Zn": 3.54}, "how_its_cells_were_made": "The learned potential PET-MAD-S 1.6 cooled 6 melts of about 99 atoms (starting temperature 3100 to 3600 K) at 68 to 220 K/ps, with its pressure corrected to DFT's, to 45% of their starting temperature, and then to 300 K in a few ps. VASP, in r²SCAN+rVV10 without spin, then relaxed each glass's atoms and volume at 0 K. Springs kept the hot anions from pairing. So fast a quench leaves more disorder than a real glass has, and the composition may really crystallise or unmix.", "cell": "Number 4 of 6. One cell's values scatter about the glass's.", "atoms_in_the_cell": {"Al": 2, "In": 26, "O": 59, "Sn": 7, "Zn": 3}, "structure": {"method": "A learned potential's quench, last relaxed in r²SCAN+rVV10 by our DFT code.", "cubic_cell_side_angstrom": 10.732, "positions_angstrom": {"Al": [[6.27, 0.75, 4.19], [2.7, 2.07, 0.7]], "In": [[4.01, 7.41, 7.3], [5.88, 4.95, 5.24], [1.57, 1.16, 6.23], [7.88, 9.69, 1.62], [9.46, 3.44, 10.69], [10.29, 3.96, 6.1], [6.35, 8.15, 4.24], [3.65, 6.99, 2.96], [4.55, 2.69, 2.91], [1.2, 4.98, 2.45], [6.24, 2.11, 0.12], [7.24, 4.72, 8.85], [4.12, 5.02, 10.71], [5.82, 7.96, 9.96], [9.14, 10.17, 5.21], [8.14, 7.08, 7.02], [0.57, 8.71, 2.73], [0.62, 10.49, 0.02], [0.51, 9.1, 7.86], [6.47, 10.26, 7.26], [0.99, 7.04, 5.42], [9.4, 7.3, 0.31], [2.47, 7.81, 10.53], [6.71, 5.58, 1.74], [0.16, 5.99, 8.37], [7.59, 2.33, 6.79]], "O": [[8.42, 0.48, 7.13], [10.51, 3.41, 2.35], [0.39, 7.38, 9.87], [10.03, 10.06, 9.23], [8.14, 4.79, 3.0], [9.02, 5.1, 7.57], [5.39, 3.96, 1.47], [9.89, 9.41, 1.36], [2.48, 3.11, 2.4], [2.62, 6.13, 1.34], [10.72, 1.84, 10.09], [7.7, 7.58, 2.56], [2.34, 5.62, 4.15], [3.66, 6.63, 9.29], [1.44, 1.03, 1.43], [0.21, 2.3, 7.45], [7.58, 8.88, 6.09], [8.12, 2.5, 1.18], [2.92, 2.98, 7.4], [1.24, 5.11, 6.8], [6.68, 2.28, 3.5], [10.44, 5.53, 4.64], [5.11, 9.02, 8.2], [4.19, 5.62, 6.35], [10.16, 7.5, 7.06], [0.2, 10.31, 6.21], [8.06, 2.68, 9.04], [1.9, 0.38, 4.21], [6.47, 0.19, 0.96], [5.31, 6.64, 0.72], [6.28, 3.87, 7.01], [5.38, 1.01, 8.68], [4.38, 3.47, 4.81], [1.27, 2.95, 4.98], [4.76, 8.6, 5.58], [2.19, 8.31, 4.08], [4.62, 8.86, 2.95], [0.27, 4.41, 9.63], [8.69, 3.1, 5.19], [7.73, 8.43, 10.6], [4.6, 0.57, 3.7], [4.31, 1.52, 1.1], [2.57, 1.25, 9.69], [7.53, 6.38, 5.16], [2.02, 7.82, 7.0], [7.39, 10.15, 3.77], [8.3, 5.37, 0.01], [3.2, 10.69, 6.71], [9.8, 1.11, 3.63], [4.28, 9.35, 10.59], [2.06, 9.48, 9.2], [5.45, 6.17, 3.57], [6.15, 1.01, 5.89], [5.48, 3.75, 9.6], [6.59, 6.67, 8.35], [10.47, 6.63, 2.11], [9.99, 8.28, 4.33], [2.61, 3.6, 10.51], [1.86, 9.11, 1.24]], "Sn": [[1.46, 2.88, 8.98], [0.96, 1.85, 3.17], [3.76, 10.51, 8.89], [3.48, 9.87, 4.66], [8.6, 2.8, 3.13], [9.03, 6.49, 3.67], [2.79, 4.29, 5.72]], "Zn": [[9.55, 1.11, 8.62], [4.66, 10.29, 1.54], [4.78, 2.82, 7.98]]}}, "density": {"method": "The volume that VASP's r²SCAN+rVV10 gave after the learned potential's quench.", "known_error": "It was 4% from the measured density (root mean square) in 45 oxide glasses and dense films.", "g_per_cm3": 6.73}, "thermal_conductivity": {"method": "Calculated by the harmonic theory of Allen and Feldman, in r²SCAN+rVV10 without spin, by our plane-wave PAW DFT code. That relaxed the cell's atoms again at its volume, to 0.003 eV/Å, and found its force constants by perturbation theory, at 500 eV and Γ. They were interpolated to 4×4×4 wavevectors, with the long-ranged forces of the Born charges. A mode's diffusivity sums its couplings to the others by the heat flux, and we gave that sum's delta function a Gaussian's standard deviation of 1.1 meV, which is four spacings of the lower half of the modes. The modes have Bose–Einstein statistics, and the structure is frozen at every temperature. Anharmonicity, the long free paths of sound waves, any electrons' heat and a film's interfaces are left out.", "known_error": "It usually reads low, and it failed its check on films. For about 55 bulk oxide glasses at room temperature, it gave a median 0.8 of the measured value, and 0.65 to 1.1 for eight in ten. About a quarter of those were measured as diffusivities, which we multiplied by our own heat capacities. For 19 oxide and nitride films the median was 0.8 too, but that range was 0.5 to 1.6, and it predicted the changes between one laboratory's films no better than assuming none. In–Zn and In–Ga–Zn oxides read 0.45 to 0.75, and no oxide of Hf or Zr could be checked. Other temperatures are nearly unchecked, and the cold values can be much lower still, as Si₃N₄'s was at 100 K.", "at_300_k_w_per_m_k": 0.813, "along_x_y_and_z_at_300_k_w_per_m_k": [0.835, 0.825, 0.78], "by_temperature_w_per_m_k": {"100 K": 0.444, "150 K": 0.593, "200 K": 0.695, "250 K": 0.765, "300 K": 0.813, "400 K": 0.871, "500 K": 0.902, "600 K": 0.92}}, "dielectric_response": {"method": "Perturbation theory in r²SCAN+rVV10 by our DFT code, on a shifted 2×2×2 mesh, with the ions' part from the harmonic modes at Γ. One soft mode can dominate that part in a cell.", "known_error": "These weren't themselves checked against measurements. In 356 oxide cells both constants were a median 2% above those of a method in VASP, whose static constant erred by about 25% against measured oxides. That one was 1.6 to 1.8 times too high for five of nine films with much La or Zr, and only 0.4 to 0.6 of the four highest measured constants, those of Nb₂O₅, SrTa₂O₆, LaLuO₃ and a bismuth borate.", "electronic_dielectric_constant": 4.43, "static_dielectric_constant": 17.3, "mean_born_charges_e": {"Al": 2.77, "In": 3.27, "O": -2.14, "Sn": 4.12, "Zn": 2.22}}, "notes_on_the_results": {"remarks": ["1 of the 6 melts showed Bragg peaks at first, and ended amorphous only when cooled again, faster."]}, "run_times": ["r²SCAN+rVV10 relaxation, perturbation theory with a field and Allen–Feldman sums in our DFT code (97 atoms): 635 s on 16 vCPUs (AMD EPYC)."]}